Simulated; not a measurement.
{"formula": "Tl3AgPu2Se6", "space_group": "C2/m", "property": "refractive index and optical absorption", "method": {"name": "r²SCAN+rVV10 by independent particles, moved to HSE06's gap, without excitons, local fields, phonons or spin–orbit coupling", "program": "dft", "known_error": "In our test on PbTe, whose gap spin–orbit coupling nearly closes, this method falsely made it a solar cell of 28% efficiency."}, "notes": ["Spin–orbit coupling, which is left out, splits a partly filled f shell, and may change the gap and this spectrum markedly.", "The onsets share the error of HSE06's gap. We have no test on such magnets, and in our tests on four magnetic dioxides of actinides HSE06 missed the measured gap by 0.3 eV on average.", "The remaining notes are on the crystal's structure and ground state.", "A partly filled 5f shell has several states in r²SCAN, and a calculation can end in one that is up to 0.1 eV per atom above the lowest, with another gap and another ranking of the magnetic orders.", "r²SCAN puts the filled 5f levels of plutonium too high and the empty ones too low, so the real gap may be much wider than r²SCAN's.", "The ground state's band edges weren't searched for again with spin–orbit coupling, so its gap with that may be too wide. The ground state's two gaps alone don't show whether spin–orbit coupling has inverted the bands.", "With spin–orbit coupling a gap in r²SCAN+rVV10 is usually too narrow, unless the bands are inverted, so it needn't be nearer the real one than the gap without.", "r²SCAN+rVV10 can choose the wrong magnetic order, or give one to a crystal that really has none."], "caution": "Some of these results are doubtful; see the notes after them.", "values": {"refractive_index_at_long_wavelengths": 3.77, "electronic_permittivity": 14.2, "refractive_index_at_589_nm": 2.9, "refractive_index_at_589_nm_by_polarisation": {"along b": 2.71, "perpendicular to the bc plane": 2.76, "along c": 3.23}, "birefringence_at_long_wavelengths": 0.472, "birefringence_at_589_nm": 0.523, "abbe_number": null, "onset_of_direct_absorption_at_1_per_μm_eV": 0.68, "onset_above_band_gap_eV": 0.12, "onset_of_direct_absorption_at_10_per_μm_eV": 0.83, "direct_absorption_at_589_nm_per_μm": 20, "efficiency_of_an_ideal_solar_cell_0.5_μm_thick_by_direct_absorption_percent": 16.2}, "structure": {"cell": {"a": 7.202, "b": 12.502, "c": 7.852, "beta": 107.54}, "sites": [["Tl", "2a", 0, 0, 0], ["Tl", "4g", 0, 0.3379, 0], ["Ag", "2d", 0, 0.5, 0.5], ["Pu", "4h", 0, 0.1675, 0.5], ["Se", "4i", 0.2286, 0, 0.6991], ["Se", "8j", 0.2406, 0.3286, 0.7092]], "relaxed_in": "r²SCAN+rVV10", "starting_structure": "a calculated one from the Alexandria database"}, "ground_state": {"method": "r²SCAN+rVV10", "program": "dft", "energy_above_hull_meV_per_atom": 40, "magnetic_order": "antiferromagnetic"}, "notes_on_the_results": {"notes": ["Spin–orbit coupling takes much of r²SCAN+rVV10's gap, so this spectrum, which lacks it, may be far from the real one.", "Every transition is moved up by 0.34 eV, which makes the least direct gap 0.64 eV, as in HSE06. The band gap in HSE06 is 0.56 eV, and without phonons nothing is absorbed between the two.", "The transition across r²SCAN+rVV10's least direct gap is weak: its Kane energy 2|p|²/m is 0.02 eV, as a mean over polarisations. The first transition at that point whose mean Kane energy is 1 eV or more lies 2.47 eV higher.", "Some polarisation reaches 1 per μm at 0.65 eV, and at 0.77 eV all of them do, a spread of 0.12 eV. The first polarisation lies nearly perpendicular to the bc plane and the last nearly perpendicular to the ab plane, 82° apart.", "Up to 8 eV, the mean ε₂, smoothed by 0.1 eV, has peaks of 11 at 1.3 eV and 13 at 5.1 eV.", "Light of 589 nm lies above the direct gap, so the index there is the real part of a complex one, which we haven't tested and which can change fast with the wavelength. The mean index doesn't rise from 656 nm to 486, where it is 2.97 and 2.84, so it has no Abbe number.", "Sunlight (AM1.5G) offers 64.5 mA/cm² above the band gap of 0.56 eV, of which a film 500 nm thick on a mirror, with no reflection at its front, absorbs 60.5 by direct transitions. With only the radiative loss of a perfect absorber with that gap, a film's efficiency would be 16.2%. That is as uncertain as the absorption near the edge.", "The shift exceeds the gap that it corrects, so the strength of the absorption near the edge is uncertain. Where that absorption is strong, the index is uncertain too, even at long wavelengths. In a magnet one shift for all transitions is crude, and those within an ion's own shell, which colour many such crystals, are missing. With Tl and Pu, spin–orbit coupling could lower the edge by anything from almost nothing to about 1.2 eV, and no value from this spectrum is corrected for that. If p, d or f levels of Tl and Pu form a band edge, spin–orbit coupling mixes them, which can brighten a weak or forbidden transition, though not one that parity forbids, and can shrink the spread between polarisations. r²SCAN+rVV10 misplaces the f levels of Pu, so the transitions from or to them are unreliable.", "The remaining notes are on the crystal's structure and ground state.", "The ground state's moments on plutonium are the spins alone, without the orbital moments that spin–orbit coupling brings. The real moments on plutonium, and their order, may be quite different, or they may vanish."]}, "run_times": {"this_property": ["HSE06 single point with band energies, 5 runs (24 atoms, 12 k-points, spin-polarised): from 30 min to 47 min (both of those: bands at 5 k-points) on 32 vCPUs (Intel Xeon), summing to 3.5 h.", "PBEsol+U single point, with its SCF unconverged (24 atoms, 4 k-points, spin-polarised): 1.8 min on 4 vCPUs (Intel Xeon).", "PBEsol+U single point, 2 runs (24 atoms, 4 k-points, spin-polarised): 34 s to 6.3 min each on 4 vCPUs (Intel Xeon).", "PBEsol+U search for the lowest filling of the orbitals (24 atoms, 4 k-points, spin-polarised, light settings): 5.2 min on 4 vCPUs (Intel Xeon).", "r²SCAN+rVV10 single point with independent-particle optics, 2 runs (24 atoms, 60 k-points, spin-polarised): 3.9 min (1 k-point for the optics, 79 empty bands) and 62 min (168 empty bands, k·p interpolation between the k-points) on 16 vCPUs (Intel Xeon).", "Together these used 129 vCPU-hours."]}}